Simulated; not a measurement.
{"fragment": "Co(acac)2", "formula": "CoC10H14O4", "covered_by": "H*, 16 in the cell, or 10.2 a nm²", "abbreviations": {"acac": "acetylacetonate, C5H7O2"}, "face": "CoSi(100)", "about": "Part of a network of reactions for the thermal atomic layer deposition of CoSi on itself. The slab was cut from the crystal at rev-vdW-DF2's lattice (a = 4.419 Å), and is 7.5 Å thick, with its lowest 50% of atoms held and Co and Si outermost. In rev-vdW-DF2 it had the lowest surface energy, by only 1 to 3%, of 29 endings of 6 low-index faces that aren't polar, each in its smallest cell, at chemical potentials midway between those of the film's equilibria with its two neighbouring solids. In rev-vdW-DF2's tests of this slab with Cl, CO and an adatom, a finer k-mesh than the energies' moved an energy of adsorption by up to 0.008 eV (0.5%), a wider cell (where the site was the same) by 0.005 eV (0.3%), and more held layers by 0.01 eV (0.7%), where the percentages are of those energies' mean size. The clean slab has no moment in rev-vdW-DF2, but r²SCAN+rVV10 has a magnetic state that is 20 meV an atom lower, which isn't used.", "method": "Plane-wave PAW DFT in our DFT code. rev-vdW-DF2 made the structures and vibrations, from starts that learned potentials proposed, and r²SCAN+rVV10, optB88-vdW and RPBE are single points on those structures. optB88-vdW is close kin to rev-vdW-DF2, so their agreement shows little. RPBE has no dispersion, so it binds large fragments too weakly, to the slab and to each other. A star marks what is adsorbed. Energies are electronic, with no zero-point energy unless they say so. PET-MAD ran with D3 dispersion. The slab is Co64Si64, with its lowest 64 atoms held, in a cell of 1.56 nm² by 25 Å, with a dipole correction. Its k-mesh is 2×2 shifted for structures and 2×2 shifted for energies, which are extrapolated from a Gaussian smearing of 0.2 eV. Each energy had a search for lower electronic states. rev-vdW-DF2's also tested for a magnet, and the other methods have spin only where it found one. In a bond or a structure the slab's atoms are marked (s) and the layer's (l), and z is from the slab's highest atom under the layer alone. Atoms count as bonded within 1.22 times the sum of their covalent radii plus 0.1 Å, and hollows of different stacking aren't told apart. Wavenumbers are with the slab held still, so by the reduced mass the stretch of a bond to one of its atoms is too low, by up to about half where that atom is much the lighter. The layer is held still too, so the stretch of a heavy atom's bond to one of its light atoms can be several times too low. The layer's copies are spectators, and whatever the equation names is added to them. Every structure has that same count, which stay whole on the slab but are arranged anew, and its energy is taken against the layer alone, as its own search arranged it, which needn't be the lowest way. What is added can squeeze the spectators into the rest of a small cell, which can cost more than on a wide face at this coverage. Only a metal atom that is added, bare or in a complex, may bond to spectators, and not if one of its ligands is their like. Any other bond to one counts as another species, and so as another step. Whether such a layer would form, or last at a process's temperature, isn't tested here.", "the_layer_alone_in_rev-vdW-DF2": {"copies_by_their_bonds": {"H to 1 Co": 8, "H to 1 Co and 1 Si": 8}}, "known_errors": ["Against 9 binding energies of H, O and small molecules on Ru, Rh and Ir, derived from measurements, the mean absolute error was 0.33 eV (29% of the mean size) in rev-vdW-DF2, 0.49 (43%) in r²SCAN+rVV10, 0.33 (29%) in optB88-vdW and 0.29 (25%) in RPBE. In rev-vdW-DF2, all of them were too strong. RPBE's error is mostly that of NH₃ and two alkanes, which it binds too weakly or not at all. In rev-vdW-DF2, 7 differences between them of over 0.2 eV (0.61 on average) were 25% off, and 100% had the right sign. So rev-vdW-DF2 missed our pass mark (0.2 eV and 25%, with differences under 50% off and 85% right in sign). Trends between faces are barely tested. No measured case had a halogen, a precursor or a large ligand, or was on Mo or a compound.", "In all 26 whole reactions that were checked against tabulated enthalpies (of metal halides, carbonyls and RuO₄), all four methods put the way from the gaseous precursor to the film too far uphill, by a mean 1.6 to 1.9 eV a molecule (47% to 57% of the mean size). Their spread doesn't show this error, and how it's shared among the steps is unknown.", "That check is of clean faces. Among spectators only two values were checked, water's binding among O on Ru and CO's barrier to burning among O on Rh (with 0.44 of a layer, against the measured 0.5), and the mean absolute error was 0.18 eV (20% of the mean size) in rev-vdW-DF2, 0.33 (37%) in r²SCAN+rVV10, 0.18 (21%) in optB88-vdW and 0.27 (30%) in RPBE. These are too few for a pass.", "A lower arrangement may exist. A fragment that is no step's reactant has seldom had such a start.", "Of 161 random states and tops on covered faces, a search twice as long from another seed found one lower by over 0.1 eV for 29 (18%), by 1.12 eV at most, and only a higher one for 25. It found one for 1 of the 2 that had none.", "In 14 random cases with no spin in the narrower cells, VASP's r²SCAN+rVV10 gave the saddles' heights over their two ends within 0.008 eV of this program's on average (1.0% of their mean size), and 0.04 eV at worst."], "search": "The learned potential PET-MAD relaxed 56 starts, and then 64 changes to the lowest. The starts brought the free molecule down onto the layer or into a hole in it, or took its poses from the clean face, so a lower form may lie behind a barrier. Some were set aside, as two spectators came within bonding distance (7 starts). Another learned potential relaxed the lowest again. DFT relaxed 5 of the proposed structures.", "reaction": "Co(acac)2(g) → Co(acac)2*", "its_energy_eV": {"covered": {"rev-vdW-DF2": -1.66, "r²SCAN+rVV10": -1.48, "optB88-vdW": -1.76, "RPBE": 1.17, "range": "2.93 eV, 193% of their mean size (0.28 eV without RPBE)", "signs": "differ, but only by RPBE's"}, "clean": {"rev-vdW-DF2": -2.9, "r²SCAN+rVV10": -2.81, "optB88-vdW": -3.03, "RPBE": -0.23}}, "rise_from_the_clean_face_eV": {"rev-vdW-DF2": 1.24, "r²SCAN+rVV10": 1.33, "optB88-vdW": 1.27, "RPBE": 1.4, "range": "0.16 eV, 12% of their mean size (0.09 eV without RPBE)", "signs": "agree"}, "entrance": "PET-MAD pressed the molecule through the layer onto the slab and lifted it off in several ways, and DFT relaxed only the highest point of the lowest one or two, with the height of its centre held and springs that keep its bonds from stretching far, which can raise it. A point whose layer then moved by over 0.8 Å is passed over, so the easiest way in may be lower. It lay 3.1 Å from the slab, and at -0.43 eV against the free molecule in rev-vdW-DF2. So no clear barrier over the gas was seen, but the potential may hide one further in. The layer moved by up to 0.3 Å in that relaxation, so a point further in may lie higher.", "in_rev-vdW-DF2": {"bonded": "Co to 1 Si; O to 1 Co; C to 1 Co", "bonded_on_the_clean_face": "Co to 1 Co and 1 Si; O to 1 Co; C to 1 Co", "bonds_to_the_slab_Å": {"Co1–Si(s)": [2.32], "O15–Co(s)": [2.15], "C22–Co(s)": [2.17]}, "own_bonds_Å": {"C2–C6": 1.51, "Co1–O7": 1.88, "C6–O7": 1.28, "C6–C8": 1.41, "C8–C10": 1.39, "C10–C11": 1.49, "Co1–O15": 1.89, "C10–O15": 1.31, "C16–C20": 1.5, "Co1–O21": 1.88, "C20–O21": 1.27, "C20–C22": 1.45, "C22–C24": 1.44, "C24–C25": 1.5, "Co1–O29": 1.87, "C24–O29": 1.27}, "bader_charge_e": -0.23, "bader_charges_e": {"Co1": 0.89, "C2": 0.01, "C6": 0.76, "O7": -1.08, "C8": -0.05, "C10": 0.65, "C11": 0.01, "O15": -1.1, "C16": 0.01, "C20": 0.78, "O21": -1.08, "C22": -0.14, "C24": 0.77, "C25": 0.02, "O29": -1.09}, "work_function_eV": {"the_layer_alone": 4.95, "with_it": 3.87}, "wavenumbers_cm-1": "49 60 62 89 99 109 112 117 127 132 138 142 170 189 198 203 224 230 251 265 274 301 309 350 362 399 427 453 471 511 520 583 607 627 648 677 686 782 861 909 916 933 941 981 989 997 998 1000 1001 1010 1011 1162 1169 1242 1258 1335 1337 1339 1343 1353 1386 1400 1402 1410 1411 1414 1419 1423 1425 1477 1479 1520 1535 2885 2932 2932 2937 2986 2987 2991 3006 3031 3043 3055 3057 3059 3099", "to_the_nearest_spectators_Å": ["H27–H(l) 2.17", "H26–H(l) 2.22", "O29–H(l) 2.34"], "structure_Å": "Co1 0.00 0.00 2.25; C2 -3.92 0.05 3.70; H3 -4.06 0.36 4.75; H4 -3.96 -1.04 3.62; H5 -4.74 0.49 3.11; C6 -2.59 0.56 3.19; O7 -1.78 -0.32 2.73; C8 -2.30 1.94 3.29; H9 -3.03 2.58 3.80; C10 -1.15 2.52 2.79; C11 -0.89 3.99 2.94; H12 -1.16 4.49 1.99; H13 0.18 4.16 3.11; H14 -1.49 4.43 3.74; O15 -0.23 1.87 2.11; C16 1.39 -3.86 3.02; H17 1.88 -3.91 4.01; H18 1.97 -4.48 2.32; H19 0.37 -4.26 3.10; C20 1.36 -2.43 2.58; O21 0.26 -1.81 2.67; C22 2.60 -1.79 2.19; H23 3.49 -2.40 2.40; C24 2.75 -0.41 2.57; C25 4.05 0.04 3.17; H26 4.21 1.11 3.03; H27 4.90 -0.53 2.77; H28 4.00 -0.16 4.26; O29 1.80 0.42 2.58; Si(s) 0.43 -0.54 0.03; Co(s) -0.58 1.63 0.01; Co(s) 2.60 -1.62 0.03; H(l) 5.94 0.36 1.08; H(l) 4.90 2.12 1.17; H(l) 2.38 1.51 0.60"}, "notes": ["Each method takes the free molecule at its own lowest spin, with 1 unpaired electron in rev-vdW-DF2, but 3 in r²SCAN+rVV10. On the surface they all began from rev-vdW-DF2's spin, so one that favours another may bind it too weakly, by up to several tenths of an eV."], "run_times": ["a search for a fragment's layers with the learned potential PET-MAD (165 atoms): 6,448 s on 16 vCPUs (Intel Xeon).", "anneals by molecular dynamics, and relaxations with a learned potential, and not DFT (144 atoms): 47 s on one shared H100.", "relaxations with a learned potential, and not DFT, 2 runs (144 to 173 atoms): 1 to 2 s each on one shared H100.", "rev-vdW-DF2 relaxation of a slab in our DFT code, 9 runs (144 to 173 atoms): 123 to 1,321 s each on 16 vCPUs (AMD EPYC, Intel Xeon).", "rev-vdW-DF2 single point on a slab in our DFT code, with a search for lower electronic states, 8 runs (144 to 173 atoms): 69 to 3,950 s each on 16 vCPUs (AMD EPYC, Intel Xeon).", "a search for a fragment's poses with the learned potential PET-MAD (157 atoms): 4,146 s on 16 vCPUs (AMD EPYC).", "a search for a fragment's poses among spectators with the learned potential PET-MAD (173 atoms): 4,071 s on 16 vCPUs (Intel Xeon).", "r²SCAN+rVV10 single point on a slab in our DFT code, with a search for lower electronic states, 4 runs (144 to 173 atoms): 257 to 533 s each on 16 vCPUs (AMD EPYC, Intel Xeon).", "optB88-vdW single point on a slab in our DFT code, with a search for lower electronic states, 4 runs (144 to 173 atoms): 48 to 3,210 s each on 16 vCPUs (AMD EPYC, Intel Xeon).", "RPBE single point on a slab in our DFT code, with a search for lower electronic states, 4 runs (144 to 173 atoms): 45 to 1,878 s each on 16 vCPUs (AMD EPYC, Intel Xeon).", "rev-vdW-DF2 force constants of an adsorbate by finite differences in our DFT code, 5 runs (173 atoms): 1,095 to 1,615 s each on 16 vCPUs (AMD EPYC, Intel Xeon).", "rev-vdW-DF2 relaxation with a molecule's height held in our DFT code, with the learned potential PET-MAD choosing the steps, 2 runs (173 atoms): 712 to 1,283 s each on 16 vCPUs (AMD EPYC)."]}